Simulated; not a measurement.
{"formula": "Lu5Sn3", "space_group": "P6_3/mcm", "property": "relaxed structure and ground state", "method": {"name": "r²SCAN+D3", "program": "dft", "in_general": "The crystal is relaxed with density functional theory in a plane-wave PAW code, using r²SCAN+D3, with spin. That is r²SCAN, a meta-GGA functional, with the D3(BJ) correction for dispersion forces. DFT starts from a learned potential's guess (PET-MAD or PET-OMat) where that lies near the starting structure, and from the starting structure too where the guess goes far. A few collinear magnetic orders are tried wherever a moment survives, and the relaxation keeps the starting symmetry unless such an order lowers it. All this is at 0 K, for perfectly ordered crystals, without zero-point energy, spin–orbit coupling or a Hubbard U. D3 adds an attraction between pairs of atoms, whose strength goes by their elements and their numbers of neighbours. It is used with Becke–Johnson damping and without its three-body term. D4 has one, but its pair terms differ too, since they depend on charges and have other fitted numbers. In the binding between layers, chains or molecules, that difference outweighed the triples in about half of 38 crystals that we compared. For some elements the pairs' strength can change abruptly with the number of neighbours, which put steps of up to 75 meV per atom in the energies of their measured crystals as we scaled the cells. Such steps turned up with Cr, Mn, Fe, Co, Ni, Ge, Mo, Tc, Ru, Pd, In, Sn, W, Re, Tl and Pb, though seldom with some of them.", "caveats": ["Grey tin, the reference for Sn, really lies about 0.02 eV per atom below white tin, the metal (Mehl et al., arXiv:2010.07168), and r²SCAN makes that 0.13. So a metal's formation energy can be about 0.1 eV too high for each Sn atom, as our fit to measured intermetallics also finds, with a wide scatter. That changes its energy above competing phases only as far as elemental Sn is one of those competing phases."]}, "notes": ["Grey tin, the reference for Sn, really lies about 0.02 eV per atom below white tin, the metal (Mehl et al., arXiv:2010.07168), and r²SCAN makes that 0.13. So a metal's formation energy can be about 0.1 eV too high for each Sn atom, as our fit to measured intermetallics also finds, with a wide scatter. That changes its energy above competing phases only as far as elemental Sn is one of those competing phases.", "The dispersion term of r²SCAN+D3 can change abruptly with an atom's number of neighbours. As we scaled measured crystals' cells, this put steps of up to 6 meV per atom in the energies of some with Sn. We didn't check this crystal or its elements' references for such a step. One could make its cell and energy wrong."], "structure": {"cell": {"a": 8.676, "c": 6.312}, "sites": [["Lu", "4d", "1/3", "2/3", 0], ["Lu", "6g", 0.2371, 0, 0.25], ["Sn", "6g", 0.6052, 0, 0.25]], "relaxed_in": "r²SCAN+D3", "starting_structure": "a calculated one from the Materials Project", "before_relaxation": {"space_group": "P6_3/mcm", "cell": {"a": 8.708, "c": 6.368}, "sites": [["Lu", "4d", "1/3", "2/3", 0], ["Lu", "6g", 0.2373, 0, 0.25], ["Sn", "6g", 0.6054, 0, 0.25]]}}, "values": {"volume_Å3_per_atom": 25.72, "density_g_per_cm3": 9.94, "formation_energy_eV_per_atom": -0.773, "band_gap_eV": 0.0, "magnetic_order": "none"}, "notes_on_the_results": {"notes": ["Relaxed Lu₅Sn₃: space group P6_3/mcm, 16 atoms in the primitive cell, 25.72 Å³ per atom, 9.94 g/cm³", "Neighbours: Lu1 has 6 Sn at 3.10 Å and 8 Lu (2 at 3.16 and 6 at 3.74 Å). Lu2 has 5 Sn (2 at 2.99, 1 at 3.19 and 2 at 3.44 Å) and 10 Lu (2 at 3.56, 4 at 3.74 and 4 at 3.77 Å). Sn has 9 Lu at 2.99 to 3.44 Å and 2 Sn at 3.65 Å.", "Formation energy: −0.773 eV per atom, from hcp Lu (space group P6_3/mmc, ferromagnetic in r²SCAN+D3, unlike the real metal; the moments lower it by about 25 meV per atom) and grey Sn (space group Fd-3m).", "Magnetism: no moments. No lower state came from starting with parallel or opposed spins.", "Band gap (r²SCAN+D3): none, so it is a metal. The density of states at the Fermi level, averaged over about 0.1 eV, is 0.50 per eV per atom."]}, "run_times": {"this_calculation": ["r²SCAN+D3 single point, 7 runs (16 atoms): from 23 s (96 k-points, light settings) to 57 s (288 k-points) on 4 vCPUs (AMD EPYC), summing to 4.1 min.", "r²SCAN+D3 single point, 5 runs (spin-polarised, light settings): from 17 s to 43 s (both of those: 16 atoms, 96 k-points) on 16 vCPUs (AMD EPYC), summing to 2.2 min.", "r²SCAN+D3 relaxation (16 atoms, 150 k-points, 5 steps): 14 s on 16 vCPUs (AMD EPYC).", "r²SCAN+D3 single point with band energies (16 atoms, 175 k-points, bands at 78 k-points): 15 s on 16 vCPUs (AMD EPYC).", "s-dftd3, D3 dispersion energies at several volumes (16 atoms): 1 s on 4 vCPUs (Intel Xeon).", "Together these used 60 vCPU-minutes."]}}